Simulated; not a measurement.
{"formula": "Ga3O3(PO4)", "space_group": "R3m", "property": "point defect", "of": {"defect": "Sm on Ga's site"}, "method": {"name": "HSE06 supercell at one k-point, with the atoms held where r²SCAN left them after a search in PBEsol, and corrected for its size, with the 4f electrons of Sm held in the core, as many as Sm³⁺ has", "program": "VASP 6.6.1, with our DFT code for the band gap and the permittivities, and pydefect 0.10.1 for the correction", "known_error": "This sort of defect wasn't checked systematically, but donors' levels deeper than 0.1 eV were 0.3 eV from measured ones on average, and anion vacancies' 0.5 eV; any level at which the 4f shell of Sm gains or loses an electron is missing, and so is any charge that needs one; it binds localised holes less deeply than our study in r²SCAN, by up to 2 eV in the widest gaps."}, "notes": ["Charges from +4 to −2 were calculated, in a supercell of 88 atoms whose images lie 10.2 Å apart. There, at one mean-value k-point, away from Γ, VASP relaxed 21 defect structures with PBEsol, and then, with r²SCAN, the best at each charge that the defect held. A relaxation stops, often at its first step in the second functional, once it is predicted to gain under 4 meV more in the first or 8 meV in the second, and that gain is counted. One that runs out of steps may have up to 50 meV left. The size correction (after Kumagai and Oba) uses a static permittivity of 7.6 to 9.4 by axis.", "An electron that might trap itself beside it wasn't sought. This Sm has no valence electron left to give once the defect's charge is 0, so at +2 the further holes are on the host's atoms. Only the nearest neighbours are listed, so longer bonds may be left out.", "The remaining notes are on the crystal's structure and ground state.", "The gap in r²SCAN is typically 20 to 30% too narrow, by our tests."], "caution": "Some of these results are doubtful; see the notes after them.", "values": {"host_band_gap_eV": 5.43, "stable_charges": [2, 0], "further_charges_may_be_stable": true, "transition_levels": [{"charges": "+2/0", "above_valence_band_eV": 1.22, "below_conduction_band_eV": 4.21}]}, "structure": {"cell": {"a": 7.904, "c": 6.739}, "sites": [["Ga", "9b", 0.1299, 0.8701, 0], ["P", "3a", 0, 0, 0.5894], ["O", "3a", 0, 0, 0.8238], ["O", "9b", 0.207, 0.793, 0.772], ["O", "9b", 0.2265, 0.7735, 0.1965]], "relaxed_in": "r²SCAN", "starting_structure": "a measured one from the Crystallography Open Database"}, "ground_state": {"method": "r²SCAN", "program": "our DFT code", "energy_above_hull_meV_per_atom": 0, "magnetic_order": "none"}, "notes_on_the_results": {"notes": ["VASP then ran HSE06 on five of the defect's structures and on the perfect cell, with the atoms held. Those are the states that were stable in r²SCAN or might become so, and the hybrid hasn't tested any other charge. The valence-band top is the perfect cell's highest level, moved by r²SCAN's step from its k-point to the true top, and the gap of 5.4 eV is HSE06's by our DFT code.", "A charge of +3 isn't counted, since in r²SCAN the last carrier at +3 lies on the host, and is repelled by the defect.", "As the Fermi level rises through the gap, the defect's charge seems to go from +3 to +2, then 0. (+3/+2) isn't settled, and came out 0.05 eV above the valence-band top and 5.38 eV below the conduction-band bottom. (+2/0) lies 1.22 eV above the valence-band top and 4.21 eV below the conduction-band bottom. It takes more than one electron at once (negative U), and there the charge +1 lies 0.32 eV higher. No negative state was found to be stable in the gap.", "Counting from the valence-band top, the study from r²SCAN's energies, in the same gap, has (+3/+2) at 0.37 eV; (+2/+1) unsettled at 1.00 eV; (+1/0) at 1.47 eV. That study's energy at a charge of +1 isn't plain r²SCAN's, whose self-interaction tends to spread a carrier. The trapped hole's energy is taken from its orbital, as calculated in the same structure without that carrier. Not all of that study's levels are settled.", "At a charge of 0, it has 5 O at 2.12 to 2.34 Å, where Ga had 5 O at 1.86 to 2.14 Å, and 2 O atoms have moved 0.6 to 0.8 Å off their sites. At a charge of +2, it has 5 O at 2.15 to 2.51 Å, where Ga had 5 O at 1.86 to 2.14 Å, and lies 0.6 Å off the site, and one O atom has moved 1.3 Å away from the defect's site, and two O have formed a bond of 1.47 Å. At a charge of +3, with one unpaired electron and 86% of the atoms' spin on two O, it has 7 O at 2.16 to 2.59 Å, where Ga had 5 O at 1.86 to 2.14 Å, and lies 0.8 Å off the site, and one O atom has moved 1.3 Å away from the defect's site, and two O have formed a bond of 1.47 Å.", "At a charge of +3, HSE06 leaves a force of 0.8 eV/Å, net of any in the perfect cell, on an atom, so that state might gain up to some tenths of an eV by relaxing. With self-interaction taken out, the study in r²SCAN traps a hole 1.47 eV from the valence-band top, at a charge of +1. Methods can differ by half an eV or more on such a carrier, even on one structure.", "The 4f electrons of Sm are held in the core, so any band edge, level or trapping that they would bring is left out. That near the valence-band top, and at so high a charge, (+3/+2) may not lie in the gap at all, given the error of the correction for the cell's size.", "In the study in r²SCAN, but for the move of the valence-band top to HSE06's, the last hole at a charge of +2 is bound hardly more deeply, if at all, than one that traps itself in the perfect crystal, which gains 0.89 eV with its self-interaction avoided. So it may belong or pass to the host, and that charge may not be stable. HSE06 often makes so wide a gap too narrow, by a few tenths of an eV or, in the widest, by over 2 eV, so levels may lie further from one edge or both than is given, and one just inside the true gap may be missed."]}, "run_times": {"this_property": ["Our DFT code, r²SCAN single point (11 atoms, 100 k-points): 9 s on 4 vCPUs (AMD EPYC).", "Our DFT code, HSE06 single point with band energies (11 atoms, 54 k-points, bands at 3 k-points): 27 s on 16 vCPUs (AMD EPYC).", "Our DFT code, r²SCAN single point with band energies (11 atoms, 160 k-points, bands at 4 k-points): 14 s on 4 vCPUs (AMD EPYC).", "Our DFT code, r²SCAN DFPT Γ-point phonons, permittivity and Born charges with their ground state (11 atoms, 100 k-points, further k-points of its own for the field's response): 19 s on 16 vCPUs (AMD EPYC).", "pydefect, finite-size charge corrections, 32 runs: 2 to 8 s each on 4 vCPUs, summing to 86 s.", "Its runs, timed or not, include those on the perfect crystal, and the semilocal search for the defect's structures."]}}